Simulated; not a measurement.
{"formula": "La2Rh4BiSb3", "space_group": "P-4m2", "property": "relaxed structure and formation energy", "method": {"name": "r²SCAN", "program": "our DFT code", "known_error": "On compounds other than oxides and halides in our tests, it missed measured formation enthalpies by 0.06 eV per atom and volumes by 1.6% on average. Its competing phases and elements may have used any of our builds. Put on one zero, their energies agreed within 0.13 meV per atom in nine of ten, but about one magnetic run in fifty ended in another state."}, "notes": ["A learned potential took the relaxation's first steps, and DFT finished it. No distortion of lower symmetry was looked for, except any that an order of spins or orbitals brings, so the crystal may be unstable against one.", "The values with spin–orbit coupling rest on a further run, with no atom moved and the spins started along c. All the others leave it out. In our tests on six compounds, our DFT code and VASP differed by 0.01 eV per atom on average in the coupling's effect on the formation energy.", "The hull is built from a list of measured and predicted phases of these elements, in the same method. Most of those were relaxed by a learned potential and then loosely by DFT, which in a few left the potential's cell as it was.", "In our tests the cohesive energies of 22 transition metals missed by 0.4 eV per atom on average, and a compound carries its elements' errors in proportion.", "Without spin–orbit coupling, which lowers free atoms of Tl, Pb, Bi and Po, the cohesive energy is too high.", "The states at the Fermi level are averaged over about 0.1 eV.", "A label such as Rh1 counts that element's sites, in the structure's order.", "Our list of phases has no other structure of this formula, so none was compared.", "The magnetic orders were compared without spin–orbit coupling, which is strong on Rh, and can change which is lowest."], "caution": "Some of these results are doubtful; see the notes after them.", "structure": {"cell": {"a": 4.581, "c": 10.605}, "sites": [["La", "2g", 0, 0.5, 0.2417], ["Rh", "1a", 0, 0, 0], ["Rh", "1b", 0.5, 0.5, 0], ["Rh", "2g", 0, 0.5, 0.6297], ["Bi", "1c", 0.5, 0.5, 0.5], ["Sb", "1d", 0, 0, 0.5], ["Sb", "2g", 0, 0.5, 0.8718]], "relaxed_in": "r²SCAN", "before_relaxation": {"source": "a calculated one from the Alexandria database", "space_group": "P-4m2", "cell": {"a": 4.598, "c": 10.686}, "sites": [["La", "2g", 0, 0.5, 0.2407], ["Rh", "1a", 0, 0, 0], ["Rh", "1b", 0.5, 0.5, 0], ["Rh", "2g", 0, 0.5, 0.6322], ["Bi", "1c", 0.5, 0.5, 0.5], ["Sb", "1d", 0, 0, 0.5], ["Sb", "2g", 0, 0.5, 0.8726]]}}, "values": {"formation_energy_eV_per_atom": -0.855, "energy_above_hull_meV_per_atom": 16, "cohesive_energy_eV_per_atom": 4.81, "band_gap_eV": 0.0, "states_at_fermi_level_per_eV_per_atom": 0.55, "unenhanced_sommerfeld_coefficient_mJ_per_K2_per_mol_of_atoms": 1.29, "density_g_per_cm3": 9.43, "volume_Å3_per_atom": 22.26, "magnetic_order": "ferromagnetic", "kind_of_order_is_decided_in_this_method": false, "net_moment_μB_per_formula_unit": 0.94, "formation_energy_with_spin_orbit_eV_per_atom": -0.837, "band_gap_with_spin_orbit_eV": 0.0, "states_at_fermi_level_with_spin_orbit_per_eV_per_atom": 0.57, "dimensions_of_bonding": 3, "is_polar": false, "nearest_neighbours_Å": {"Rh–Sb": 2.57, "Rh–Bi": 2.67, "La–Rh": 3.44}, "neighbours": {"La": "8 Rh (4 at 3.44 and 4 at 3.51 Å), 6 Sb (4 at 3.46 and 2 at 3.57 Å) and 2 Bi at 3.57 Å [1 more Sb at 3.92 Å]", "Rh1 and Rh2": "4 Sb at 2.66 Å, 4 Rh at 3.24 Å and 4 La at 3.44 Å", "Rh3": "3 Sb (1 at 2.57 and 2 at 2.67 Å), 2 Bi at 2.67 Å and 4 La at 3.51 Å", "Bi": "4 Rh at 2.67 Å, 4 Sb at 3.24 Å and 4 La at 3.57 Å [distorted cuboctahedron]", "Sb1": "4 Rh at 2.67 Å, 4 Bi at 3.24 Å and 4 La at 3.57 Å [distorted cuboctahedron]", "Sb2": "5 Rh (1 at 2.57 and 4 at 2.66 Å) and 4 La at 3.46 Å [1 more La at 3.92 Å]"}, "lowest_mixture_of_other_formulas": [{"formula": "LaRh3Sb2", "space_group": "C2/m", "share_of_atoms": 0.45, "formation_energy_eV_per_atom": -0.821, "structure_is_from": "Alexandria"}, {"formula": "LaRh2Sb2", "space_group": "P4/nmm", "share_of_atoms": 0.375, "formation_energy_eV_per_atom": -0.944, "structure_is_by_analogy": true}, {"formula": "LaBi", "space_group": "Fm-3m", "share_of_atoms": 0.1, "formation_energy_eV_per_atom": -1.312, "structure_is_from": "the Materials Project"}, {"formula": "RhBi2", "space_group": "P2_1/c", "share_of_atoms": 0.075, "formation_energy_eV_per_atom": -0.22, "structure_is_from": "the Materials Project"}], "energy_above_that_mixture_meV_per_atom": 16}, "notes_on_the_results": {"notes": ["The formation energy is relative to double hcp La, fcc Rh, rhombohedral Bi and rhombohedral Sb.", "The magnetic order is undecided, since the lowest states are too close to rank with confidence. DFT often gives a metal weak moments that the real one lacks, so this one's may not be real."]}, "run_times": {"relaxation_and_ground_state": ["The learned potential PET-MAD, first guess at the structure, which DFT may not use (10 atoms): 16 s on 4 vCPUs (AMD EPYC).", "Our DFT code, r²SCAN single point, 6 runs: from 14 s (10 atoms, 144 k-points, light settings) to 70 s (20 atoms, 72 k-points, spin-polarised, light settings) on 4 vCPUs (AMD EPYC), summing to 3.6 min.", "Our DFT code, r²SCAN single point, 7 runs (spin-polarised): from 20 s (10 atoms, 384 k-points) to 1.8 min (40 atoms, 48 k-points, light settings) on 16 vCPUs (AMD EPYC), summing to 5.3 min.", "Our DFT code, r²SCAN relaxation, 3 runs (spin-polarised): from 43 s (10 atoms, 512 k-points, 4 steps) to 65 s (20 atoms, 256 k-points, 4 steps) on 16 vCPUs (AMD EPYC), summing to 2.5 min.", "Our DFT code, r²SCAN single point (10 atoms, 144 k-points, spin-polarised, light settings): 81 s on 4 vCPUs (AMD EPYC).", "Our DFT code, r²SCAN single point, 2 runs (20 atoms, 72 k-points, spin-polarised, light settings): 74 to 79 s each on 16 vCPUs (AMD EPYC).", "Our DFT code, r²SCAN single point with band energies (10 atoms, 512 k-points, bands at 121 k-points, spin-polarised): 36 s on 16 vCPUs (AMD EPYC).", "Our DFT code, r²SCAN single point with density of states (10 atoms, 147 k-points, 1,176-point k-mesh for the density of states, spin-polarised): 23 s on 16 vCPUs (AMD EPYC).", "Our DFT code, r²SCAN+SOC single point with density of states (10 atoms, 147 k-points, 1,176-point k-mesh for the density of states): 62 s on 16 vCPUs (AMD EPYC).", "Together these used 3.7 vCPU-hours."]}}